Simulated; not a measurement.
{"formula": "NaSeF5", "space_group": "Pnma", "property": "band gap", "method": {"name": "HSE06, without phonons or spin–orbit coupling, but for the values that name the coupling", "program": "dft"}, "notes": ["HSE06's band edges were sought on its k-mesh, at points where the ground state's bands lie at or near their edges, and where its own levels pointed to a narrower gap. So a place that symmetry doesn't fix is usually taken from those bands, and is only rough.", "Coordinates of k are in the reciprocal axes of the conventional cell."], "structure": {"cell": {"a": 9.824, "b": 5.753, "c": 7.228}, "sites": [["Na", "4c", 0.0036, 0.25, 0.1689], ["Se", "4c", 0.2695, 0.25, 0.8684], ["F", "4c", 0.3114, 0.25, 0.1023], ["F", "8d", 0.1003, 0.5259, 0.3522], ["F", "8d", 0.1405, 0.0257, 0.9488]], "relaxed_in": "r²SCAN", "starting_structure": "a guess, made by putting other elements into another crystal's structure, and relaxing or resizing it with learned potentials"}, "values": {"band_gap_eV": 6.97, "gap_type": "indirect, but nearly direct", "valence_top_at": "near k = (0, 0.2, 0)", "conduction_bottom_at": "near k = (0, 0, 0.36)", "least_direct_gap_eV": 7.0, "least_direct_gap_at": "Γ", "band_gap_with_spin_orbit_eV": 6.95}, "ground_state": {"method": "r²SCAN", "program": "dft", "energy_above_hull_meV_per_atom": 0, "band_gap_eV": 5.8, "magnetic_order": "none"}, "notes_on_the_results": {"notes": ["The gap with spin–orbit coupling is HSE06's, less the 0.02 eV that the coupling takes from the gap in r²SCAN on this structure."], "on_the_method": {"known_error": "In our tests on 19 halides to which it gave over 6 eV, HSE06 was 2 eV narrower than the measured gap on average."}}, "run_times": {"this_property": ["HSE06 single point with band energies (28 atoms, 18 k-points, bands at 9 k-points): 38 s on 16 vCPUs (Intel Xeon).", "r²SCAN+SOC single point with band energies (28 atoms, 24 k-points, with a search for the band edges over many further k-points): 37 s on 16 vCPUs (Intel Xeon).", "Together these used 20 vCPU-minutes.", "Of these, the runs added for a study of the band edges with spin–orbit coupling (methods run: r²SCAN+SOC) used 9.9 vCPU-minutes.", "A calculation may also rest on runs that weren't added for it."]}}